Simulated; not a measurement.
{"formula": "Tm2Mo3Si4", "space_group": "P2_1/c", "property": "electric field gradients and quadrupole couplings", "method": {"name": "r²SCAN", "program": "our DFT code", "known_error": "In our tests on 74 crystals, 83 quadrupole couplings of various elements lay typically 10% from the measured ones, and within 25% four times in five, though small ones can be far off."}, "notes": ["The gradients are for atoms at rest. Vzz is the tensor's principal value of largest size. A coupling is the size of eQVzz/h, for the isotope's tabulated quadrupole moment Q (Stone, IAEA, INDC(NDS)-0833, 2021). A site's number counts its element's sites in the structure's order.", "In our tests on five metals of lanthanides with 4f in the core, each relaxed in both codes, our DFT code's and VASP's gradients at atoms other than the lanthanide and Pt differed by up to a quarter, and small ones and their asymmetries by more.", "Any hyperfine field from the 4f moments of Tm is left out.", "The remaining notes are on the crystal's structure and ground state.", "A real form can lie above another if it is made at high pressure or temperature. DFT can also misrank two forms, as r²SCAN puts rutile above anatase, and hcp Co above bcc.", "Tm is calculated as trivalent, with its 4f electrons held in the core, so their moment and levels are left out. Its PAW file is pslibrary's, regenerated with an added f projector that was set by agreement with VASP."], "caution": "Some of these results are doubtful; see the notes after them.", "structure": {"cell": {"a": 6.798, "b": 6.86, "c": 6.673, "beta": 108.84}, "sites": [["Tm", "4e", 0.3084, 0.1706, 0.4378], ["Mo", "2a", 0, 0, 0], ["Mo", "4e", 0.2518, 0.6631, 0.2515], ["Si", "4e", 0.0038, 0.6311, 0.872], ["Si", "4e", 0.4113, 0.5435, 0.6334]], "relaxed_in": "r²SCAN", "starting_structure": "a calculated one from the Materials Project"}, "values": {"sites": {"Tm": {"Vzz_1e21_V_per_m2": null}, "Mo1": {"Vzz_1e21_V_per_m2": 3.1, "asymmetry": 0.21, "Vzz_axis": "at 81° to its shortest bond (to Si)", "isotope": "95Mo", "quadrupole_coupling_size_MHz": 1.65, "highest_NQR_line_MHz": 0.49}, "Mo2": {"Vzz_1e21_V_per_m2": 4.35, "asymmetry": 0.45, "Vzz_axis": "at 45° to its shortest bond (to Si)", "isotope": "95Mo", "quadrupole_coupling_size_MHz": 2.31, "highest_NQR_line_MHz": 0.67}, "Si1": {"Vzz_1e21_V_per_m2": 2.17, "asymmetry": 0.58}, "Si2": {"Vzz_1e21_V_per_m2": -2.26, "asymmetry": 0.91}}}, "ground_state": {"method": "r²SCAN", "program": "our DFT code", "energy_above_hull_meV_per_atom": 7, "magnetic_order_without_4f_moments": "none"}, "notes_on_the_results": {"notes": ["In 10²¹ V/m², Vzz comes out as +6.38 (asymmetry 0.74) at Tm. That isn't given as a value, since the 4f electrons are frozen as a round shell, which leaves out their own gradient.", "By Löwdin's projections, Mo1's d orbitals hold 5.39 electrons, and dxy + dx²−y² − (dxz + dyz)/2 − dz² is +0.04, with z along the axis of Vzz; Mo2's d orbitals hold 5.51 electrons, and dxy + dx²−y² − (dxz + dyz)/2 − dz² is +0.03, with z along the axis of Vzz. These counts move charge from anions to cations, so they compare only between sites with like neighbours, and to about 0.03 electron. A positive imbalance makes Vzz more positive, but uneven p orbitals, which aren't counted, often outweigh it.", "At Si1 and Si2, a coarser mesh of k-points may change the gradient by up to a quarter, or by 0.04 × 10²¹ V/m² where it is small.", "Where the asymmetry is near 1, Vzz's sign and axis say little.", "The remaining notes are on the crystal's structure and ground state.", "The crystal lies 7 meV per atom above another structure of this formula, one built by analogy with a form of Lu₂Mo₃Si₄, in space group Pnma."]}, "run_times": {"this_property": ["Our DFT code, r²SCAN single point with electric field gradients, 2 runs (18 atoms): 19 s (336 k-points) and 38 s (640 k-points) on 16 vCPUs (AMD EPYC).", "Our DFT code, r²SCAN single point (18 atoms, 336 k-points): 29 s on 16 vCPUs (AMD EPYC).", "Together these used 23 vCPU-minutes."]}}